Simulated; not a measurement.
{"formula": "NbSeBr3", "space_group": "P2/c", "property": "electronic permittivity and Born charges", "method": {"name": "HSE06 perturbation theory, with the ions held, on the structure from r²SCAN+rVV10", "program": "dft", "known_error": "In our tests of HSE06 on 19 crystals without moments, the electronic permittivity was typically 2% from the measured one, and at worst 35% too low."}, "notes": ["The indices and the reflectance, at normal incidence, hold well below the gap and above the vibrations, and the polarisability is by Clausius and Mossotti's relation. A single permittivity is a mean over directions, and the single index and the reflectance follow from the mean electronic permittivity. The principal indices are listed lowest first, and the birefringence is their spread.", "Tensors have x along a and y in the plane of a and b, and a Born tensor is that of the atom at its site's listed position, with a row for each direction of the field. An element's sites are numbered in the structure's order.", "The structure's stability wasn't tested in HSE06."], "caution": "Some of these results are doubtful; see the notes after them.", "values": {"electronic_permittivity": 5.08, "refractive_index": 2.25, "principal_refractive_indices": [2.044, 2.198, 2.498], "birefringence": 0.455, "reflectance_below_the_gap": 0.149, "electronic_polarisability_Å3_per_formula_unit": 19.5, "electronic_permittivity_tensor": [[5.15, 0, -0.59], [0, 4.18, 0], [-0.59, 0, 5.93]], "born_charges_e": [{"site": "Nb", "mean": 2.8, "tensor": [[2.79, 0.43, -0.85], [0.3, 1.87, 0.07], [-0.84, 0.02, 3.76]]}, {"site": "Se", "mean": 0.17, "tensor": [[0.69, -0.01, 0.42], [-0.47, -0.06, -0.25], [0.19, -0.19, -0.13]]}, {"site": "Br1", "mean": -1.02, "tensor": [[-0.31, -0.17, 0.01], [-0.15, -0.65, 0.43], [-0.13, 0.75, -2.09]]}, {"site": "Br2", "mean": -0.71, "tensor": [[-0.83, -0.58, -0.13], [-0.42, -0.58, -0.24], [0.15, -0.07, -0.71]]}, {"site": "Br3", "mean": -1.25, "tensor": [[-2.34, -0.79, 0.55], [-0.53, -0.58, 0.32], [0.64, 0.42, -0.83]]}]}, "structure": {"cell": {"a": 6.604, "b": 6.921, "c": 12.538, "beta": 99.07}, "sites": [["Nb", "4g", 0.0709, 0.142, 0.15], ["Se", "4g", 0.1637, 0.4143, 0.2996], ["Br", "4g", 0.1566, 0.1877, 0.5439], ["Br", "4g", 0.2556, 0.0639, 0.8074], ["Br", "4g", 0.3648, 0.2962, 0.0736]], "relaxed_in": "r²SCAN+rVV10", "starting_structure": "a calculated one from the Materials Project"}, "ground_state": {"method": "r²SCAN+rVV10", "program": "dft", "energy_above_hull_meV_per_atom": 0, "magnetic_order": "none"}, "notes_on_the_results": {"notes": ["Where the gap without exact exchange is narrow or closed, as it is here, HSE06's electronic permittivity can be far off.", "The remaining notes are on the crystal's structure and ground state.", "At its size, the gap in r²SCAN+rVV10 is typically 20 to 40% too narrow, by our tests, and can be under half the real one."]}, "run_times": {"this_property": ["HSE06 single point (20 atoms, 18 k-points): 44 s on 16 vCPUs (Intel Xeon).", "HSE06 DFPT permittivity and Born charges with their ground state (20 atoms, 18 k-points, further k-points of its own for the field's response): 4.6 min on 32 vCPUs (Intel Xeon).", "Together these used 2.7 vCPU-hours."]}}